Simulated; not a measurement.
{"formula": "YAlCO", "space_group": "P6_3mc", "property": "surface energy and band edges", "of": {"face": "(1 0 -1 1)", "terminations": ["Al, with C at 0.27 Å beneath it as cut", "O, with Y at 0.17 Å beneath it as cut"]}, "method": {"name": "r²SCAN on a slab", "program": "dft"}, "notes": ["The cut breaks 8.0 Y–C (2.53 Å), 5.4 Al–C (2.12 Å) and 5.4 Y–O (2.28 Å) bonds per nm², besides 8.0 Y–Al (3.04 Å) contacts, for the two new faces together.", "The slab's two sides differ, so its energy and stress are their means, and any pair of numbers is in the order of the terminations.", "The slab is bare and stoichiometric. A learned potential (PET-OMat) chose its cut.", "The remaining notes are on the crystal's structure and ground state.", "The gap in r²SCAN is typically 20 to 30% too narrow, by our tests."], "caution": "Some of these results are doubtful; see the notes after them.", "values": {"mean_surface_energy_J_per_m2": null, "ionisation_energy_eV": null, "electron_affinity_eV": null}, "structure": {"cell": {"a": 3.44, "c": 10.445}, "sites": [["Y", "2b", "1/3", "2/3", 0], ["Al", "2a", 0, 0, 0.2208], ["C", "2b", "1/3", "2/3", 0.65], ["O", "2a", 0, 0, 0.3929]], "relaxed_in": "r²SCAN", "starting_structure": "a calculated one, made by putting other elements into a structure from the Materials Project or the Crystallography Open Database and relaxing it with the learned potential PET-OMat", "slab": {"atoms": 48, "thickness_A": 17.2, "surface_cell": {"a": 3.44, "b": 11.0, "gamma": 81.0}}}, "ground_state": {"method": "r²SCAN", "program": "dft", "energy_above_hull_meV_per_atom": 23, "magnetic_order": "none"}, "notes_on_the_results": {"notes": ["As cut, the slab has an electric field inside, from a polar cut or from charge that passes between its sides, and it wasn't relaxed. Another termination of this face needn't have one. Such a field tilts a slab's levels, and makes its energy depend on its thickness. So its figures are unreliable, and none is given as a value."], "on_the_method": {"known_error": "None applies, since it gives no value."}}, "run_times": {"this_property": ["The learned potential PET-OMat, first guess at the structure, which DFT may not use (8 atoms): 12 s on 4 vCPUs (AMD EPYC).", "The learned potential PET-OMat, screening and relaxations of candidate slabs, 5 runs (at most 128 atoms): from 28 s (1 face) to 5.3 min (12 faces) on 16 vCPUs, summing to 8.7 min.", "r²SCAN relaxation in a fixed cell (32 atoms, 10 k-points, cell with vacuum, 5 steps): 76 s on 4 vCPUs (Intel Xeon Platinum 8259CL).", "r²SCAN single point, 2 runs: 5 s (8 atoms, 108 k-points) and 69 s (32 atoms, 12 k-points, cell with vacuum) on 4 vCPUs (AMD EPYC).", "r²SCAN relaxation in a fixed cell, 3 runs (cell with vacuum): from 18 s (48 atoms, 6 k-points, 6 steps) to 23 s (72 atoms, 6 k-points, 5 steps) on 16 vCPUs, summing to 64 s.", "r²SCAN single point, 13 runs: from 4 s (8 atoms, 108 k-points) to 79 s (8 atoms, 2,080 k-points) on 4 vCPUs (AMD EPYC), summing to 5.4 min.", "r²SCAN single point, 9 runs: from 9 s (16 atoms, 256 k-points, cell with vacuum) to 3.1 min (96 atoms, 40 k-points, cell with vacuum) on 16 vCPUs (AMD EPYC), summing to 9.9 min.", "r²SCAN single point with band energies, 2 runs (cell with vacuum): 44 s (48 atoms, 12 k-points, bands at 23 k-points) and 67 s (72 atoms, 8 k-points, bands at 18 k-points) on 16 vCPUs (AMD EPYC).", "r²SCAN single point with band energies, 2 runs (8 atoms, bands at 1 k-point): 4 s (72 k-points) and 5 s (147 k-points) on 4 vCPUs (AMD EPYC).", "HSE06 single point with band energies (8 atoms, 147 k-points, bands at 2 k-points): 7 s on 16 vCPUs (AMD EPYC).", "HSE06 single point, 2 runs (cell with vacuum): 42 s (32 atoms, 8 k-points) and 71 s (48 atoms, 6 k-points) on 16 vCPUs (AMD EPYC).", "Together these used 6.8 vCPU-hours.", "These runs were for 6 cuts of its faces together."]}}